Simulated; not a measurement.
{"formula": "(NO2)SbF6", "space_group": "Cmmm", "property": "spin–orbit splittings at the band edges", "method": {"name": "r²SCAN with spin–orbit coupling", "program": "dft", "known_error": "In our tests on 11 semiconductors with no atom heavier than tellurium, r²SCAN's split-off energies were typically 5% under the measured ones (in Carrier and Wei, arXiv:cond-mat/0403409), while its gaps are usually too narrow, and its spin splittings have had only one test against measurement (Sakano et al., arXiv:1205.3005)."}, "notes": ["The bands, and so the gap, were made self-consistent with spin–orbit coupling, with no atom moved.", "The crystal has an inversion, which with time reversal keeps every level twofold, so no band's spins are split.", "Coordinates of k are in the reciprocal axes of the conventional cell.", "The remaining notes are on the crystal's structure and ground state.", "In a crystal of molecules, the gap in r²SCAN+rVV10 was typically 35 to 45% narrower than by G₀W₀ in our tests."], "structure": {"cell": {"a": 6.795, "b": 6.857, "c": 5.547}, "sites": [["Sb", "2a", 0, 0, 0], ["N", "2c", 0.5, 0, 0.5], ["O", "4j", 0, 0.3375, 0.5], ["F", "4i", 0, 0.2749, 0], ["F", "8o", 0.1938, 0, 0.2462]], "relaxed_in": "r²SCAN+rVV10", "starting_structure": "a calculated one from the Materials Project"}, "values": {"r²SCAN_gap_without_the_coupling_eV": 4.29, "r²SCAN_gap_with_the_coupling_eV": 4.29, "valence_top_at": "zone-boundary point k = (0.5, 0.5, 0)", "conduction_bottom_at": "zone-boundary point k = (0, 1, 0.5)", "valence_spin_splitting_meV": 0, "valence_spin_splitting_coefficient_α_eV_Å": 0, "conduction_spin_splitting_meV": 0, "conduction_spin_splitting_coefficient_α_eV_Å": 0}, "ground_state": {"method": "r²SCAN+rVV10", "program": "dft", "energy_above_hull_meV_per_atom": 0, "magnetic_order": "none"}, "notes_on_the_results": {"notes": ["Without the coupling, neither edge is a threefold level that lies clear of the other bands, so no split-off energy is given."]}, "run_times": {"this_property": ["r²SCAN single point, 2 runs (10 atoms): 7 s (64 k-points) and 9 s (288 k-points) on 4 vCPUs (AMD EPYC).", "r²SCAN single point with band energies, 2 runs (10 atoms, 64 k-points): 9 s (bands at 21 k-points) and 12 s (bands at 91 k-points) on 4 vCPUs (AMD EPYC).", "r²SCAN+SOC single point with band energies (10 atoms, 64 k-points, with a search for the band edges over many further k-points): 5 s on 16 vCPUs (AMD EPYC).", "Together these used 3.8 vCPU-minutes."]}}